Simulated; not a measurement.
{"formula": "SrTiGeO5", "space_group": "P2_1/c", "property": "band gap", "method": {"name": "HSE06, without phonons or spin–orbit coupling, but for the values that name the coupling", "program": "dft", "known_error": "In our tests on 35 oxides of early transition metals to which it gave over 4 eV, HSE06's gap was always wider than the measured one, mostly an edge of absorption, by 1.0 eV on average."}, "notes": ["HSE06's band edges were sought on its k-mesh, at points where the ground state's bands lie at or near their edges, and where its own levels pointed to a narrower gap. So a place that symmetry doesn't fix is usually taken from those bands, and is only rough.", "Coordinates of k are in the reciprocal axes of the conventional cell."], "structure": {"cell": {"a": 6.801, "b": 9.08, "c": 7.228, "beta": 113.48}, "sites": [["Sr", "4e", 0.2528, 0.0792, 0.2453], ["Ti", "4e", 0.2491, 0.7477, 0.988], ["Ge", "4e", 0.2489, 0.0635, 0.7482], ["O", "4e", 0.0546, 0.1842, 0.5843], ["O", "4e", 0.15, 0.5457, 0.393], ["O", "4e", 0.2515, 0.6911, 0.7504], ["O", "4e", 0.3461, 0.5439, 0.1008], ["O", "4e", 0.4438, 0.1819, 0.9162]], "relaxed_in": "r²SCAN", "starting_structure": "a calculated one from the Materials Project"}, "values": {"band_gap_eV": 4.58, "gap_type": "indirect", "valence_top_at": "near k = (0.36, 0.03, −0.25)", "conduction_bottom_at": "Γ", "least_direct_gap_eV": 4.71, "least_direct_gap_at": "near k = (0.17, 0.04, −0.06)", "band_gap_with_spin_orbit_eV": 4.58}, "ground_state": {"method": "r²SCAN", "program": "dft", "energy_above_hull_meV_per_atom": 0, "band_gap_eV": 3.37, "magnetic_order": "none"}, "notes_on_the_results": {"notes": ["Spin–orbit coupling doesn't change the gap in r²SCAN on this structure, and so is taken not to change HSE06's."]}, "run_times": {"this_property": ["HSE06 single point with band energies (32 atoms, 20 k-points, bands at 2 k-points): 1.8 min on 16 vCPUs (AMD EPYC).", "r²SCAN+SOC single point with band energies (32 atoms, 24 k-points, with a search for the band edges over many further k-points): 22 min on 16 vCPUs (AMD EPYC).", "Together these used 6.4 vCPU-hours.", "Of these, the runs added for a study of the band edges with spin–orbit coupling (methods run: r²SCAN+SOC) used 5.9 vCPU-hours.", "A calculation may also rest on runs that weren't added for it."]}}